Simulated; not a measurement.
{"series": "Core levels of the products of the adsorption of compounds of Al on bare β-Ga₂O₃(010)", "what_changes": "the ligands", "about": "These values are gathered from the members' own records, and the series may have further members that aren't given here. A pair of members is compared in the methods that have both. The methods disagree on it if two put it in opposite orders, each by more than any stated margin, and it's otherwise too close to tell if one is within that margin. Signs are counted likewise. A percentage is null where the mean size is within the margin. Agreement between methods doesn't show that they're right.", "quantities": [{"quantity": "Al 2p3/2 binding energy from the clean face's vacuum level, in eV", "methods_and_checks": ["Plane-wave PAW DFT in VASP 6.6.1, as the difference of total energies with and without a core hole, corrected on a surface for the hole's periodic images. Each functional takes the same structure, which r²SCAN+rVV10 in our DFT code relaxed, mostly from a learned potential's proposal. Each element's binding energies are tied to one measured line, so the functionals' agreement on their size shows little, and it's their changes between members that test them. The runs have a frozen core, and on our test molecules r²SCAN's 2p shifts of Al, Si, P and S were on average 6 to 7% larger than all-electron PySCF's, by up to 0.6 eV, and some metals' were off by as large a share or more. A small shift whose initial- and final-state parts nearly cancel can be off by a larger one. A member with unlike atoms of an element gives the sort that its note names. Unless the quantity names an element, that atom can be of another element from one member to the next, as the one that binds comes first. Outside metals each face has its own zero, its vacuum level, so a change of binding energy between faces includes that of their potentials, and spectra wouldn't show it as it stands. Members can differ in their site and coverage, and their own records have the known errors."], "members": [{"member": "AlCl3", "note": "2p3/2 of Al in AlCl2, bonded to 2 Cl, and to 2 O of the surface; its sort is unchecked against measurements", "r²SCAN": 80.84, "HSE06": 80.81, "PBEsol": 80.58}, {"member": "AlMe2Cl", "note": "2p3/2 of Al in CH3AlCl, bonded to C and Cl, and to 2 O of the surface; its sort is unchecked against measurements", "r²SCAN": 80.05, "HSE06": 80.01, "PBEsol": 79.87}, {"member": "AlMe3", "note": "2p3/2 of Al in C2H6Al, bonded to 2 C, and to 2 O of the surface; its sort is unchecked against measurements", "r²SCAN": 80.11, "HSE06": 80.08, "PBEsol": 79.94}, {"member": "AlMe2(OiPr)", "note": "2p3/2 of Al in C4H10AlO, bonded to C and O, and to 3 O of the surface; its sort is unchecked against measurements", "r²SCAN": 79.08, "HSE06": 79.0, "PBEsol": 78.92}, {"member": "AlEt3", "note": "2p3/2 of Al in C4H10Al, bonded to 2 C, and to 2 O of the surface; its sort is unchecked against measurements", "r²SCAN": 79.92, "HSE06": 79.89, "PBEsol": 79.75}], "agreement": {"margin": 0.1, "all methods": {"on_each_member's_sign": {"agree": 5, "disagree": 0}, "on_each_pair's_order": {"agree": 9, "disagree": 0, "too_close_to_tell": 1}}, "HSE06 against r²SCAN": {"on_each_member's_sign": {"agree": 5, "disagree": 0}, "on_each_pair's_order": {"agree": 9, "disagree": 0, "too_close_to_tell": 1}, "mean_difference": -0.042, "mean_absolute_difference_as_percent_of_the_mean_size": 0.1, "mean_absolute_difference_in_changes_between_members_as_percent_of_their_mean_size": 3.0}, "PBEsol against r²SCAN": {"on_each_member's_sign": {"agree": 5, "disagree": 0}, "on_each_pair's_order": {"agree": 9, "disagree": 0, "too_close_to_tell": 1}, "mean_difference": -0.188, "mean_absolute_difference_as_percent_of_the_mean_size": 0.2, "mean_absolute_difference_in_changes_between_members_as_percent_of_their_mean_size": 5.7}}}, {"quantity": "shift of the named atom's line from the free molecule's, in eV", "methods_and_checks": ["Plane-wave PAW DFT in VASP 6.6.1, as the difference of total energies with and without a core hole, corrected on a surface for the hole's periodic images. Each functional takes the same structure, which r²SCAN+rVV10 in our DFT code relaxed, mostly from a learned potential's proposal. Each element's binding energies are tied to one measured line, so the functionals' agreement on their size shows little, and it's their changes between members that test them. The runs have a frozen core, and on our test molecules r²SCAN's 2p shifts of Al, Si, P and S were on average 6 to 7% larger than all-electron PySCF's, by up to 0.6 eV, and some metals' were off by as large a share or more. A small shift whose initial- and final-state parts nearly cancel can be off by a larger one. A member with unlike atoms of an element gives the sort that its note names. Unless the quantity names an element, that atom can be of another element from one member to the next, as the one that binds comes first. Outside metals each face has its own zero, its vacuum level, so a change of binding energy between faces includes that of their potentials, and spectra wouldn't show it as it stands. Members can differ in their site and coverage, and their own records have the known errors."], "members": [{"member": "AlCl3", "note": "2p3/2 of Al in AlCl2, bonded to 2 Cl, and to 2 O of the surface; counted from free AlCl3's Al bonded to 3 Cl; its sort is unchecked against measurements", "r²SCAN": -1.8, "HSE06": -1.82, "PBEsol": -1.82}, {"member": "AlMe2Cl", "note": "2p3/2 of Al in CH3AlCl, bonded to C and Cl, and to 2 O of the surface; counted from free AlMe2Cl's Al bonded to 2 C and Cl; its sort is unchecked against measurements", "r²SCAN": -0.41, "HSE06": -0.42, "PBEsol": -0.5}, {"member": "AlMe3", "note": "2p3/2 of Al in C2H6Al, bonded to 2 C, and to 2 O of the surface; counted from free AlMe3's Al bonded to 3 C; its sort is unchecked against measurements", "r²SCAN": 0.77, "HSE06": 0.78, "PBEsol": 0.62}, {"member": "AlMe2(OiPr)", "note": "2p3/2 of Al in C4H10AlO, bonded to C and O, and to 3 O of the surface; counted from free AlMe2(OiPr)'s Al bonded to O and 2 C; its sort is unchecked against measurements", "r²SCAN": -0.36, "HSE06": -0.43, "PBEsol": -0.45}, {"member": "AlEt3", "note": "2p3/2 of Al in C4H10Al, bonded to 2 C, and to 2 O of the surface; counted from free AlEt3's Al bonded to 3 C; its sort is unchecked against measurements", "r²SCAN": 1.02, "HSE06": 1.02, "PBEsol": 0.87}], "agreement": {"margin": 0.1, "all methods": {"on_each_member's_sign": {"agree": 5, "disagree": 0}, "on_each_pair's_order": {"agree": 9, "disagree": 0, "too_close_to_tell": 1}}, "HSE06 against r²SCAN": {"on_each_member's_sign": {"agree": 5, "disagree": 0}, "on_each_pair's_order": {"agree": 9, "disagree": 0, "too_close_to_tell": 1}, "mean_difference": -0.018, "mean_absolute_difference_as_percent_of_the_mean_size": 2.5, "mean_absolute_difference_in_changes_between_members_as_percent_of_their_mean_size": 2.6}, "PBEsol against r²SCAN": {"on_each_member's_sign": {"agree": 5, "disagree": 0}, "on_each_pair's_order": {"agree": 9, "disagree": 0, "too_close_to_tell": 1}, "mean_difference": -0.1, "mean_absolute_difference_as_percent_of_the_mean_size": 11.5, "mean_absolute_difference_in_changes_between_members_as_percent_of_their_mean_size": 4.7}}}, {"quantity": "Cl 2p3/2 binding energy from the clean face's vacuum level, in eV", "methods_and_checks": ["Plane-wave PAW DFT in VASP 6.6.1, as the difference of total energies with and without a core hole, corrected on a surface for the hole's periodic images. Each functional takes the same structure, which r²SCAN+rVV10 in our DFT code relaxed, mostly from a learned potential's proposal. Each element's binding energies are tied to one measured line, so the functionals' agreement on their size shows little, and it's their changes between members that test them. The runs have a frozen core, and on our test molecules r²SCAN's 2p shifts of Al, Si, P and S were on average 6 to 7% larger than all-electron PySCF's, by up to 0.6 eV, and some metals' were off by as large a share or more. A small shift whose initial- and final-state parts nearly cancel can be off by a larger one. A member with unlike atoms of an element gives the sort that its note names. Unless the quantity names an element, that atom can be of another element from one member to the next, as the one that binds comes first. Outside metals each face has its own zero, its vacuum level, so a change of binding energy between faces includes that of their potentials, and spectra wouldn't show it as it stands. Members can differ in their site and coverage, and their own records have the known errors."], "members": [{"member": "AlCl3", "note": "2p3/2 of Cl in AlCl2, bonded to Al, and to Ga of the surface; its sort is unchecked against measurements", "r²SCAN": 205.97, "HSE06": 205.98, "PBEsol": 205.91}, {"member": "AlMe2Cl", "note": "2p3/2 of Cl in CH3AlCl, bonded to Al, and to Ga of the surface; its sort is unchecked against measurements", "r²SCAN": 205.88, "HSE06": 205.88, "PBEsol": 205.82}], "agreement": {"margin": 0.1, "all methods": {"on_each_member's_sign": {"agree": 2, "disagree": 0}, "on_each_pair's_order": {"agree": 0, "disagree": 0, "too_close_to_tell": 1}}, "HSE06 against r²SCAN": {"on_each_member's_sign": {"agree": 2, "disagree": 0}, "on_each_pair's_order": {"agree": 0, "disagree": 0, "too_close_to_tell": 1}, "mean_difference": 0.005, "mean_absolute_difference_as_percent_of_the_mean_size": 0.0, "mean_absolute_difference_in_changes_between_members_as_percent_of_their_mean_size": null}, "PBEsol against r²SCAN": {"on_each_member's_sign": {"agree": 2, "disagree": 0}, "on_each_pair's_order": {"agree": 0, "disagree": 0, "too_close_to_tell": 1}, "mean_difference": -0.06, "mean_absolute_difference_as_percent_of_the_mean_size": 0.0, "mean_absolute_difference_in_changes_between_members_as_percent_of_their_mean_size": null}}}, {"quantity": "shift from the substrate's own line, of a surface atom that the species has changed, in eV", "methods_and_checks": ["Plane-wave PAW DFT in VASP 6.6.1, as the difference of total energies with and without a core hole, corrected on a surface for the hole's periodic images. Each functional takes the same structure, which r²SCAN+rVV10 in our DFT code relaxed, mostly from a learned potential's proposal. Each element's binding energies are tied to one measured line, so the functionals' agreement on their size shows little, and it's their changes between members that test them. The runs have a frozen core, and on our test molecules r²SCAN's 2p shifts of Al, Si, P and S were on average 6 to 7% larger than all-electron PySCF's, by up to 0.6 eV, and some metals' were off by as large a share or more. A small shift whose initial- and final-state parts nearly cancel can be off by a larger one. A member with unlike atoms of an element gives the sort that its note names. Unless the quantity names an element, that atom can be of another element from one member to the next, as the one that binds comes first. Outside metals each face has its own zero, its vacuum level, so a change of binding energy between faces includes that of their potentials, and spectra wouldn't show it as it stands. Members can differ in their site and coverage, and their own records have the known errors."], "members": [{"member": "AlCl3", "note": "2p3/2 of surface Ga bonded to 3 O, and to Cl of the species; its sort is unchecked against measurements", "r²SCAN": 0.14, "HSE06": 0.12, "PBEsol": 0.16}, {"member": "AlMe2Cl", "note": "2p3/2 of surface Ga bonded to 3 O, and to C of the species; its sort is unchecked against measurements", "r²SCAN": -0.26, "HSE06": -0.32, "PBEsol": -0.19}, {"member": "AlMe3", "note": "2p3/2 of surface Ga bonded to 3 O, and to C of the species; its sort is unchecked against measurements", "r²SCAN": -0.25, "HSE06": -0.31, "PBEsol": -0.17}, {"member": "AlMe2(OiPr)", "note": "2p3/2 of surface Ga bonded to 3 O, and to O of the species; its sort is unchecked against measurements", "r²SCAN": 0.39, "HSE06": 0.4, "PBEsol": 0.4}, {"member": "AlEt3", "note": "2p3/2 of surface Ga bonded to 3 O, and to C of the species; its sort is unchecked against measurements", "r²SCAN": -0.31, "HSE06": -0.37, "PBEsol": -0.25}], "agreement": {"margin": 0.1, "all methods": {"on_each_member's_sign": {"agree": 5, "disagree": 0}, "on_each_pair's_order": {"agree": 7, "disagree": 0, "too_close_to_tell": 3}}, "HSE06 against r²SCAN": {"on_each_member's_sign": {"agree": 5, "disagree": 0}, "on_each_pair's_order": {"agree": 7, "disagree": 0, "too_close_to_tell": 3}, "mean_difference": -0.038, "mean_absolute_difference_as_percent_of_the_mean_size": 15.6, "mean_absolute_difference_in_changes_between_members_as_percent_of_their_mean_size": 10.0}, "PBEsol against r²SCAN": {"on_each_member's_sign": {"agree": 5, "disagree": 0}, "on_each_pair's_order": {"agree": 7, "disagree": 0, "too_close_to_tell": 3}, "mean_difference": 0.048, "mean_absolute_difference_as_percent_of_the_mean_size": 17.8, "mean_absolute_difference_in_changes_between_members_as_percent_of_their_mean_size": 10.6}}}, {"quantity": "C 1s binding energy from the clean face's vacuum level, in eV", "methods_and_checks": ["Plane-wave PAW DFT in VASP 6.6.1, as the difference of total energies with and without a core hole, corrected on a surface for the hole's periodic images. Each functional takes the same structure, which r²SCAN+rVV10 in our DFT code relaxed, mostly from a learned potential's proposal. Each element's binding energies are tied to one measured line, so the functionals' agreement on their size shows little, and it's their changes between members that test them. The runs have a frozen core, and on our test molecules r²SCAN's 2p shifts of Al, Si, P and S were on average 6 to 7% larger than all-electron PySCF's, by up to 0.6 eV, and some metals' were off by as large a share or more. A small shift whose initial- and final-state parts nearly cancel can be off by a larger one. A member with unlike atoms of an element gives the sort that its note names. Unless the quantity names an element, that atom can be of another element from one member to the next, as the one that binds comes first. Outside metals each face has its own zero, its vacuum level, so a change of binding energy between faces includes that of their potentials, and spectra wouldn't show it as it stands. Members can differ in their site and coverage, and their own records have the known errors."], "members": [{"member": "AlMe2Cl", "note": "1s of C in CH3, bonded to 3 H, and to Ga of the surface; its sort is unchecked against measurements", "r²SCAN": 289.12, "HSE06": 289.11, "PBEsol": 289.21}, {"member": "AlMe3", "note": "1s of C in C2H6Al, bonded to 3 H and Al, and to Ga of the surface; its sort is unchecked against measurements", "r²SCAN": 290.64, "HSE06": 290.67, "PBEsol": 290.69}, {"member": "AlMe2(OiPr)", "note": "1s of C in CH3, bonded to 3 H, and to Ga of the surface; its sort is unchecked against measurements", "r²SCAN": 289.53, "HSE06": 289.54, "PBEsol": 289.57}, {"member": "AlEt3", "note": "1s of C in C2H5, bonded to 2 H and C, and to Ga of the surface; its sort is unchecked against measurements", "r²SCAN": 289.4, "HSE06": 289.4, "PBEsol": 289.5}], "agreement": {"margin": 0.1, "all methods": {"on_each_member's_sign": {"agree": 4, "disagree": 0}, "on_each_pair's_order": {"agree": 5, "disagree": 0, "too_close_to_tell": 1}}, "HSE06 against r²SCAN": {"on_each_member's_sign": {"agree": 4, "disagree": 0}, "on_each_pair's_order": {"agree": 6, "disagree": 0}, "mean_difference": 0.0075, "mean_absolute_difference_as_percent_of_the_mean_size": 0.0, "mean_absolute_difference_in_changes_between_members_as_percent_of_their_mean_size": 2.8}, "PBEsol against r²SCAN": {"on_each_member's_sign": {"agree": 4, "disagree": 0}, "on_each_pair's_order": {"agree": 5, "disagree": 0, "too_close_to_tell": 1}, "mean_difference": 0.07, "mean_absolute_difference_as_percent_of_the_mean_size": 0.0, "mean_absolute_difference_in_changes_between_members_as_percent_of_their_mean_size": 4.7}}}]}